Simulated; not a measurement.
{"formula": "Mg2TaPd9", "space_group": "P4/mmm", "property": "electric field gradients and quadrupole couplings", "method": {"name": "r²SCAN", "program": "our DFT code", "known_error": "In our tests on 74 crystals, 83 quadrupole couplings of various elements lay typically 10% from the measured ones, and within 25% four times in five, though small ones can be far off."}, "notes": ["The gradients are for atoms at rest. Vzz is the tensor's principal value of largest size. A coupling is the size of eQVzz/h, for the isotope's tabulated quadrupole moment Q (Stone, IAEA, INDC(NDS)-0833, 2021). A site's number counts its element's sites in the structure's order.", "Spin–orbit coupling is left out, which can move the gradients at and beside Ta. In our tests it moved some heavy elements' by next to nothing, and Bi's in Bi₂Se₃ by over half.", "At Pd1, Pd2, Pd3 and Pd4, a coarser mesh of k-points may change the gradient by up to a quarter, or by 0.04 × 10²¹ V/m² where it is small."], "caution": "Some of these results are doubtful; see the notes after them.", "values": {"sites": {"Mg": {"Vzz_1e21_V_per_m2": 0.24, "asymmetry": 0.0, "Vzz_axis": "along c", "isotope": "25Mg", "quadrupole_coupling_size_MHz": 1.14, "highest_NQR_line_MHz": 0.341}, "Ta": {"Vzz_1e21_V_per_m2": null}, "Pd1": {"Vzz_1e21_V_per_m2": -8.7, "asymmetry": 0.0, "isotope": "105Pd", "quadrupole_coupling_size_MHz": 139, "highest_NQR_line_MHz": 41.7}, "Pd2": {"Vzz_1e21_V_per_m2": 3.9, "asymmetry": 0.05, "isotope": "105Pd", "quadrupole_coupling_size_MHz": 62.2, "highest_NQR_line_MHz": 18.6}, "Pd3": {"Vzz_1e21_V_per_m2": -3.67, "asymmetry": 0.0, "isotope": "105Pd", "quadrupole_coupling_size_MHz": 58.6, "highest_NQR_line_MHz": 17.6}, "Pd4": {"Vzz_1e21_V_per_m2": -7.63, "asymmetry": 0.05, "isotope": "105Pd", "quadrupole_coupling_size_MHz": 122, "highest_NQR_line_MHz": 36.5}}}, "structure": {"cell": {"a": 3.929, "c": 11.831}, "sites": [["Mg", "2g", 0, 0, 0.3362], ["Ta", "1a", 0, 0, 0], ["Pd", "1c", 0.5, 0.5, 0], ["Pd", "2e", 0, 0.5, 0.5], ["Pd", "2h", 0.5, 0.5, 0.3292], ["Pd", "4i", 0, 0.5, 0.1608]], "relaxed_in": "r²SCAN", "starting_structure": "a calculated one from the Alexandria database"}, "ground_state": {"method": "r²SCAN", "program": "our DFT code", "energy_above_hull_meV_per_atom": 20, "magnetic_order": "none"}, "notes_on_the_results": {"notes": ["In 10²¹ V/m², Vzz comes out as −2.1 (asymmetry 0.00) at Ta. That isn't given as a value, since it changes much with the k-points.", "The gradient at Pd1, Pd2, Pd3 and Pd4 is what is left of large parts that cancel. In our repeats of gradients over 0.3 × 10²¹ V/m² that passed our other checks, our DFT code's and VASP's sizes differed by over a quarter at 3 of 36 sites of Pd and 12 of 55 of Pt."]}, "run_times": {"this_property": ["Our DFT code, r²SCAN single point with electric field gradients (12 atoms, 1,014 k-points): 12 s on 16 vCPUs (AMD EPYC).", "Our DFT code, r²SCAN single point with electric field gradients (12 atoms, 486 k-points): 19 s on 4 vCPUs (AMD EPYC).", "Together these used 4.5 vCPU-minutes."]}}